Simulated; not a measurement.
{"formula": "La4Zr3O12", "space_group": "P1", "property": "point defect", "of": {"defect": "O vacancy", "site": ["O", "1a", 0.663, 0.4872, 0.1846]}, "method": {"name": "r²SCAN supercell at one k-point, searched from several starting structures in PBEsol, corrected for its size, and set against HSE06's band edges", "program": "VASP 6.6.1, with our DFT code for the band edges and the permittivity, and pydefect 0.10.1 for the correction", "known_error": "Seven anion vacancies' levels were 0.6 eV from measured ones on average; formation energies were 0.5 eV off for Schottky and Frenkel pairs, nearly all in halides, and a like calculation of neutral oxygen vacancies was 0.8 eV off."}, "notes": ["The remaining notes are on the crystal's structure and ground state.", "The gap in r²SCAN is typically 20 to 30% too narrow, by our tests."], "caution": "Some of these results are doubtful; see the notes after them.", "structure": {"cell": {"a": 6.622, "b": 6.635, "c": 6.638, "alpha": 98.03, "beta": 98.81, "gamma": 100.44}, "sites": [["La", "1a", 0, 0, 0], ["La", "1a", 0.0981, 0.2662, 0.5671], ["La", "1a", 0.4024, 0.788, 0.7201], ["La", "1a", 0.5629, 0.0938, 0.2636], ["Zr", "1a", 0.3245, 0.5352, 0.1561], ["Zr", "1a", 0.7177, 0.4068, 0.8758], ["Zr", "1a", 0.8445, 0.7008, 0.4631], ["O", "1a", 0.023, 0.3791, 0.9584], ["O", "1a", 0.1016, 0.9446, 0.6737], ["O", "1a", 0.1052, 0.5824, 0.4159], ["O", "1a", 0.275, 0.2513, 0.2676], ["O", "1a", 0.2855, 0.81, 0.0546], ["O", "1a", 0.3974, 0.4544, 0.8392], ["O", "1a", 0.5244, 0.7588, 0.4076], ["O", "1a", 0.6384, 0.0971, 0.9184], ["O", "1a", 0.663, 0.4872, 0.1846], ["O", "1a", 0.7522, 0.3183, 0.5696], ["O", "1a", 0.7701, 0.6994, 0.7692], ["O", "1a", 0.8801, 0.9529, 0.3097]], "relaxed_in": "r²SCAN", "starting_structure": "a guess, made by putting other elements into another crystal's structure, and relaxing or resizing it with learned potentials"}, "values": {"host_band_gap_eV": 5.47, "stable_charges": [2, 1, 0, -1, -2], "transition_levels": [{"charges": "+2/+1", "above_valence_band_eV": 4.04, "below_conduction_band_eV": 1.43}, {"charges": "+1/0", "above_valence_band_eV": 4.36, "below_conduction_band_eV": 1.11}, {"charges": "0/-1", "above_valence_band_eV": 4.62, "below_conduction_band_eV": 0.86}, {"charges": "-1/-2", "above_valence_band_eV": 5.23, "below_conduction_band_eV": 0.24}], "formation_energy_with_fermi_level_at_valence_band_top_eV": {"+2": -7.84, "+1": -3.79, "0": 0.57, "-1": 5.19, "-2": 10.41}, "formation_energy_with_fermi_level_in_mid_gap_eV": -2.36, "growth_for_these_energies": {"favours_the_defect": "most", "chemical_potentials_from_elements_at_0_K_eV": {"O": -5.8}, "in_equilibrium_with": ["the phases into which the crystal would decompose, in its place", "solid La₂O₃ from the Materials Project", "solid La₂Zr₂O₇ from the Materials Project", "solid Zr₃O from the Materials Project"]}, "opposite_growth": {"chemical_potentials_from_elements_at_0_K_eV": {"O": -1.1}, "in_equilibrium_with": ["the phases into which the crystal would decompose, in its place", "O₂ gas at 1000 K and 1 bar"], "adds_to_formation_energy_eV": 4.7}, "unpaired_electrons": {"+2": 0, "+1": 1, "0": 0, "-1": 1, "-2": 0}, "capture_of_a_carrier": {"charge_before": 1, "captures": "hole", "zero_phonon_line_eV": 4.04, "relaxation_energy_eV": 1.07, "mean_phonon_energy_meV": 48, "huang_rhys_factor": 22.0, "classical_barrier_to_nonradiative_capture_eV": 2.08, "emission_peak_if_radiative_eV": 2.98, "emission_width_at_300_K_eV": 0.62}}, "ground_state": {"method": "r²SCAN", "program": "our DFT code", "energy_above_hull_meV_per_atom": 65, "magnetic_order": "none"}, "notes_on_the_results": {"notes": ["Charges from +2 to −2 were calculated, in a supercell of 57 atoms whose images lie 9.5 Å apart. There, at one mean-value k-point, away from Γ, VASP relaxed 13 defect structures with PBEsol, and then, with r²SCAN, the best at each charge that the defect held. A relaxation stops, often at its first step in the second functional, once it is predicted to gain under 4 meV more in the first or 8 meV in the second, and that gain is counted. One that runs out of steps may have up to 50 meV left. The size correction (after Kumagai and Oba) uses a static permittivity of 22 to 30 by axis. Of three sites it is on the one that is lowest at a charge of +2, by 0.31 and 0.84 eV in PBEsol. Its other charges were started only there, and on another site its levels may differ. Of the twelve sites that O has, only three were calculated.", "Aligned by the mean electrostatic potential, HSE06's valence-band top lies 0.70 eV below r²SCAN's, and its conduction-band bottom 0.38 eV above r²SCAN's, whose gap is 4.39 eV with the supercell's settings. Unless it is said below, a deep level stays put while those edges move, so its depth changes by that edge's shift.", "At a charge of +2, its 3 nearest Zr (at first 2.15 to 2.30 Å away) move about 0.25 Å outwards, and its nearest O (at first 2.56 Å away) moves about 0.4 Å inwards. At a charge of +1, with one unpaired electron and 53% of the atoms' spin on two Zr, its 3 nearest Zr (at first 2.15 to 2.30 Å away) move about 0.15 Å outwards, and its nearest O (at first 2.56 Å away) moves about 0.25 Å inwards. At a charge of 0, its 3 nearest Zr (at first 2.15 to 2.30 Å away) move about 0.05 Å outwards, and its nearest O (at first 2.56 Å away) moves about 0.15 Å inwards. At a charge of −1, with one unpaired electron and 75% of the atoms' spin on two Zr and three La, its 3 nearest Zr (at first 2.15 to 2.30 Å away) move about 0.1 Å outwards, and its nearest O (at first 2.56 Å away) moves about 0.1 Å inwards. At a charge of −2, its 3 nearest Zr (at first 2.15 to 2.30 Å away) move about 0.05 Å inwards, and its nearest O (at first 2.56 Å away) moves about 0.05 Å inwards.", "These energies put the crystal 65 meV per atom above its competing phases of other formulas, so it is taken as level with them, which narrows the chemical potentials' range or fixes them.", "At a charge of +1 the defect can capture a hole from the valence-band top, which frees 4.04 eV. The atoms then move, by 3.1 amu^½ Å in mass-weighted distance, and give 1.07 eV to phonons, so the emission peaks at 2.98 eV. Of that relaxation, 0.37 eV is the correction for the cell's size, mostly for the ions' polarisation beyond it. The motion and its forces are only those within the cell. By the forces that set off that motion, the phonons' mean energy is 48 meV, and so the Huang–Rhys factor is 22. That makes the band 0.53 eV wide at half its height in the cold, and 0.62 eV at 300 K. The two states' parabolas cross 2.1 eV up, which is the classical barrier to capture without light. Any error in HSE06's gap passes into these energies. Stiff modes rule the phonons' mean energy, so the Huang–Rhys factor is a lower bound. The hole is taken from its band's edge, though by this method it first traps itself in this crystal, by 1.03 eV, which would lower the zero-phonon line by as much. In our tests in GaN, this method's emission peaks were 0.15 to 0.9 eV too low.", "Much of the conduction-band bottom lies on La, whose 4f levels r²SCAN misplaces, so the defect's levels are less sure than usual. That near the conduction-band bottom, and at so high a charge, (−1/−2) may not lie in the gap at all, given the error of the correction for the cell's size.", "O₂ is taken as no richer than at 1000 K and 1 bar, and all else is at 0 K. With the Fermi level less than 3.92 eV above the valence-band top, or less than 0.29 eV below the conduction-band bottom, its energy is below zero, so it would form until it had pushed the Fermi level back. No growth is in equilibrium with so unstable a crystal. Its own atoms' chemical potentials are on average 0.06 eV higher than those that are used, and one element's may be many times that, which would shift the formation energies, but not the levels.", "The level (−1/−2) lies inside r²SCAN's own conduction band, and would leave the gap if it moved with that edge to HSE06's. By this method, the last electron at a charge of −2 is bound hardly more deeply, if at all, than one that traps itself in the perfect crystal, which gains 0.66 eV with its self-interaction avoided. So it may belong or pass to the host, and that charge may not be stable. HSE06 often makes so wide a gap too narrow, by a few tenths of an eV or, in the widest, by over 2 eV, so levels may lie further from one edge or both than is given, and one just inside the true gap may be missed. The edges' error also passes into the formation energies of charged states, and of those with a shallow or localised carrier.", "The remaining notes are on the crystal's structure and ground state.", "Another structure of this formula, one built by analogy with a form of Y₄Zr₃O₁₂, in space group P-1, lies 24 meV per atom below the crystal."]}, "run_times": {"this_property": ["Our DFT code, r²SCAN single point (19 atoms, 36 k-points): 22 s on 4 vCPUs (AMD EPYC).", "Our DFT code, HSE06 single point with band energies (19 atoms, 3×3×3 k-mesh, bands at 6 k-points): 2.9 min on 16 vCPUs (AMD EPYC).", "Our DFT code, r²SCAN single point with band energies (19 atoms, 75 k-points, bands at 4 k-points): 12 s on 16 vCPUs (AMD EPYC).", "Our DFT code, r²SCAN DFPT Γ-point phonons, permittivity and Born charges with their ground state (19 atoms, 36 k-points, further k-points of its own for the field's response): 81 s on 16 vCPUs (AMD EPYC).", "pydefect, finite-size charge corrections, 17 runs: 2 to 3 s each on 4 vCPUs (AMD EPYC), summing to 43 s.", "Its runs, timed or not, include those on the perfect crystal, and any on an element, but not those behind its hull of competing phases."]}}